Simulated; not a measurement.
{"formula": "RbCeRuH6", "space_group": "F-43m", "property": "orbital make-up of the electronic states", "method": {"name": "r²SCAN, with Löwdin's projections of the states", "program": "our DFT code", "known_error": "In our tests on 61 crystals, our DFT code and VASP agreed within 0.05 eV on a centre and 1 point on a share nine times in ten, but another choice of orbitals often changes a share by 10 to 60% of itself, and typically moves a centre by 0.1 eV, or by 0.3 for an early metal's d and 0.7 for a metal's p."}, "notes": ["Our DFT code projects the states on free atoms' orbitals, made orthogonal by Löwdin's method, and our own script averages over energy, so counts and shares are approximate.", "A shell's centre is the mean energy of the middle 80% of its filled states, over all its element's atoms, and its marks are the means around their 10% and 90% points. Its count includes its share of the bonds, so a formally empty shell has one too.", "Energies are from the valence-band top, and states are counted down to −12 eV, or −17 for Rb 4p and Ce 5d. A shell may have gaps between its marks, so its centre is a mean and needn't be a level. Weight in a distant band can pull a mark far out, and the centre too.", "The shares of the highest filled and the lowest empty state are means over any states that are degenerate with them. Those within 0.3 eV can differ, since a flatter band nearby can outweigh that state.", "The rest of the states lies in shells that aren't named, such as most elements' outer s, or in no orbital, as between the atoms. Most metals' empty p shells aren't projected on, so their neighbours' counts and shares take in part of that weight.", "The d shell of Ce is wide enough to take in part of the neighbours' states, so its weight in the filled states can be too high.", "These states are calculated without spin–orbit coupling, which would split Ce 4f and Rb 4p.", "The remaining notes are on the crystal's structure and ground state.", "r²SCAN leaves the 4f electron of trivalent Ce at the Fermi level, which can make an insulator a metal. A partly filled 4f shell has several states in r²SCAN, and a calculation can end in one that is up to 0.1 eV per atom above the lowest.", "r²SCAN can choose the wrong magnetic order, or give one to a crystal that really has none."], "caution": "The crystal's structure or ground state is in some doubt; see the notes after the results.", "values": {"filled_shells": {"Rb 4p": {"electrons_per_atom": 6.0, "centre_eV": -10.28, "lower_mark_eV": -10.4, "upper_mark_eV": -8.7}, "Ce 5d": {"electrons_per_atom": 1.5, "centre_eV": -2.84, "lower_mark_eV": -5.6, "upper_mark_eV": -0.8}, "Ce 4f": {"electrons_per_atom": 1.2, "centre_eV": -0.18, "lower_mark_eV": -1.4, "upper_mark_eV": 0.0}, "Ru 4d": {"electrons_per_atom": 7.5, "centre_eV": -1.6, "lower_mark_eV": -4.5, "upper_mark_eV": -0.6}, "H 1s": {"electrons_per_atom": 1.2, "centre_eV": -3.3, "lower_mark_eV": -5.2, "upper_mark_eV": -2.0}}, "shares_within_0.3_eV_of_the_valence_band_top_percent": {"Ce 4f": 88, "Ru 4d": 10, "the rest": 1}, "shares_within_0.3_eV_of_the_conduction_band_bottom_percent": {"Ce 4f": 98, "Ru 4d": 1, "Ce 5d": 1}, "shares_of_the_highest_filled_state_percent": {"Ce 4f": 86, "Ru 4d": 12, "Ce 5d": 1, "the rest": 1}, "shares_of_the_lowest_empty_state_percent": {"Ce 4f": 95, "Ce 5d": 2, "Ru 4d": 2}, "other_spins_edge_below_the_valence_band_top_eV": 0.49, "other_spins_edge_above_the_conduction_band_bottom_eV": 0.73, "top_and_bottom_have_opposite_spins": false}, "structure": {"cell": {"a": 7.646}, "sites": [["Rb", "4a", 0, 0, 0], ["Ce", "4b", 0.5, 0.5, 0.5], ["Ru", "4c", 0.25, 0.25, 0.25], ["H", "24g", 0.0252, 0.25, 0.25]], "relaxed_in": "r²SCAN", "starting_structure": "a calculated one, made by putting other elements into a structure from the Materials Project or the Crystallography Open Database and relaxing it with the learned potential PET-OMat"}, "ground_state": {"method": "r²SCAN", "program": "our DFT code", "energy_above_hull_meV_per_atom": 24, "magnetic_order": "ferromagnetic", "kind_of_order_is_decided_in_this_method": false}, "notes_on_the_results": {"notes": ["The highest energy at which Rb 4p holds most of the states is −10.13 eV, and the next band begins 3.75 eV above that.", "The remaining notes are on the crystal's structure and ground state.", "The magnetic order is undecided, since the lowest states are too close to rank with confidence.", "Beside the open 4f shell of trivalent Ce, the gap in r²SCAN usually opens at the 4f levels, and one of this size was typically a third of HSE06's in our tests."]}, "run_times": {"this_property": ["Our DFT code, r²SCAN single point with density of states (9 atoms, 7×7×7 k-mesh, 13×13×13 k-mesh for the density of states, spin-polarised): 19 s on 16 vCPUs (Intel Xeon)."]}}